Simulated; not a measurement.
{"formula": "Ba8Bi4OF2", "space_group": "I4/mmm", "property": "Bader charges", "method": {"name": "r²SCAN+rVV10, with Bader's analysis of the density", "program": "our DFT code", "known_error": "In our tests on over 100 crystals, our DFT code's and VASP's mean charges of an element differed by 0.01 e in the median, and by about 0.3 e at most, in perchlorates, where our DFT code's match a calculation with all the electrons."}, "notes": ["Sites are numbered by element in the order of the structure's list, and are given only where an element's atoms differ by 0.05 e or more.", "A Bader charge is not an oxidation state: in a salt it's usually smaller, and in an alloy it also counts how the atoms share the space.", "Our own script averages the atoms' charges, and gives any maximum of the density on a bond between two like atoms of a non-metal or metalloid to those atoms.", "The values leave out spin–orbit coupling.", "The remaining notes are on the crystal's structure and ground state.", "Without spin–orbit coupling, the gap in r²SCAN+rVV10 of a compound of Pb, Bi or Po can be far wider than the real one, as it is in PbTe and Bi₂Te₃.", "With spin–orbit coupling a gap in r²SCAN+rVV10 is usually too narrow, so it needn't be nearer the real one than the gap without."], "values": {"mean_charges_e": {"Ba": 1.34, "Bi": -1.86, "O": -1.48, "F": -0.89}, "charges_of_unlike_sites_e": {"Ba1": 1.28, "Ba2": 1.4, "Ba3": 1.32, "Ba4": 1.35}, "mean_basin_volumes_Å3": {"Ba": 29.4, "Bi": 60.8, "O": 17.4, "F": 14.0}}, "structure": {"cell": {"a": 5.23, "c": 38.302}, "sites": [["Ba", "4c", 0, 0.5, 0], ["Ba", "4d", 0, 0.5, 0.25], ["Ba", "4e", 0, 0, 0.0836], ["Ba", "4e", 0, 0, 0.3404], ["Bi", "4e", 0, 0, 0.1787], ["Bi", "4e", 0, 0, 0.4329], ["O", "2a", 0, 0, 0], ["F", "4e", 0, 0, 0.2714]], "relaxed_in": "r²SCAN+rVV10", "starting_structure": "a calculated one, made by putting other elements into a structure from the Materials Project or the Crystallography Open Database and relaxing it with the learned potential PET-OMat"}, "ground_state": {"method": "r²SCAN+rVV10", "program": "our DFT code", "energy_above_hull_meV_per_atom": 7, "magnetic_order": "none"}, "run_times": {"this_property": ["Our DFT code, r²SCAN+rVV10 single point with Bader charges (15 atoms, 81 k-points): 38 s on 4 vCPUs (AMD EPYC)."]}}